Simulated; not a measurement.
{"formula": "Zr3Co2", "space_group": "Immm", "property": "relaxed structure and formation energy", "method": {"name": "r²SCAN", "program": "dft", "known_error": "On magnetic metals in our tests, it missed measured formation enthalpies by 0.08 eV per atom and volumes by 2% on average. Its competing phases and elements may have used any of our builds. Put on one zero, their energies agreed within 0.13 meV per atom in nine of ten, but about one magnetic run in fifty ended in another state."}, "notes": ["DFT took every step of the relaxation. No distortion of lower symmetry was looked for, except any that an order of spins or orbitals brings, so the crystal may be unstable against one.", "The hull is built from a list of measured and predicted phases of these elements, in the same method. Most of those were relaxed by a learned potential and then loosely by DFT, which in a few left the potential's cell as it was.", "In our tests the cohesive energies of 22 transition metals missed by 0.4 eV per atom on average, and a compound carries its elements' errors in proportion.", "The states at the Fermi level are averaged over about 0.1 eV.", "A label such as Zr1 counts that element's sites, in the structure's order.", "The formation energy is relative to ω-Zr (lower in r²SCAN than its usual form) and ferromagnetic fcc Co (lower in r²SCAN than its usual form).", "Our list of phases has no other structure of this formula, so none was compared.", "r²SCAN puts the magnetic metals Cr, Fe and Co too low in energy beside many of their compounds, so one that has been made can seem unstable, most of all where that element is among its competing phases. In our tests, the formation energies of CoSb, Co₂P, Zr₂Co, HfCo₂, FeGe, FeSi and Cr₃Si lay about 0.1 to 0.2 eV per atom above measured ones, but those of Pt's alloys with Cr or Fe (CrPt₃, FePt, FePt₃ and Fe₃Pt) lay about as far below."], "caution": "Some of these results are doubtful; see the notes after them.", "structure": {"cell": {"a": 3.89, "b": 5.474, "c": 8.229}, "sites": [["Zr", "2a", 0, 0, 0], ["Zr", "4j", 0.5, 0, 0.3015], ["Co", "4h", 0, 0.2221, 0.5]], "relaxed_in": "r²SCAN", "before_relaxation": {"source": "a calculated one from the Alexandria database", "space_group": "Immm", "cell": {"a": 3.913, "b": 5.523, "c": 8.256}, "sites": [["Zr", "2a", 0, 0, 0], ["Zr", "4j", 0.5, 0, 0.301], ["Co", "4h", 0, 0.2186, 0.5]]}}, "values": {"formation_energy_eV_per_atom": -0.114, "energy_above_hull_meV_per_atom": 141, "cohesive_energy_eV_per_atom": 5.42, "band_gap_eV": 0.0, "states_at_fermi_level_per_eV_per_atom": 0.94, "unenhanced_sommerfeld_coefficient_mJ_per_K2_per_mol_of_atoms": 2.2, "density_g_per_cm3": 7.42, "volume_Å3_per_atom": 17.52, "magnetic_order": "antiferromagnetic", "kind_of_order_is_decided_in_this_method": false, "net_moment_μB_per_formula_unit": 0.0, "dimensions_of_bonding": 3, "is_polar": false, "nearest_neighbours_Å": {"Co–Co": 2.43, "Zr–Co": 2.47}, "neighbours": {"Zr1": "4 Co at 2.47 Å and 8 Zr (4 at 3.15 and 4 at 3.19 Å) [distorted icosahedron]", "Zr2": "6 Co (4 at 2.82 and 2 at 2.91 Å) and 9 Zr at 3.15 to 3.46 Å", "Co": "1 Co at 2.43 Å and 8 Zr (2 at 2.47, 4 at 2.82 and 2 at 2.91 Å)"}, "lowest_mixture_of_other_formulas": [{"formula": "ZrCo", "space_group": "Pm-3m", "share_of_atoms": 0.8, "formation_energy_eV_per_atom": -0.318, "structure_is_from": "the Materials Project"}, {"formula": "Zr", "share_of_atoms": 0.2}], "energy_above_that_mixture_meV_per_atom": 141}, "notes_on_the_results": {"notes": ["The magnetic order is undecided, since the lowest states are too close to rank with confidence. DFT often gives a metal weak moments that the real one lacks, so this one's may not be real."]}, "run_times": {"relaxation_and_ground_state": ["The learned potential PET-OMat, first guess at the structure, which DFT may not use (5 atoms): 9 s on 4 vCPUs (AMD EPYC).", "r²SCAN single point, 14 runs: from 15 s (5 atoms, 576 k-points, light settings) to 70 s (5 atoms, 1,152 k-points, spin-polarised) on 4 vCPUs (Intel Xeon), summing to 9.2 min.", "r²SCAN single point, 14 runs (10 atoms, spin-polarised): from 10 s to 82 s (both of those: 288 k-points, light settings) on 16 vCPUs, summing to 7.2 min.", "r²SCAN relaxation, 2 runs (spin-polarised): 9 s (5 atoms, 576 k-points, 6 steps) and 58 s (10 atoms, 245 k-points, 7 steps) on 16 vCPUs.", "r²SCAN relaxation, 3 runs (5 atoms, 5 steps): from 22 s (192 k-points, spin-polarised) to 31 s (576 k-points) on 4 vCPUs, summing to 75 s.", "r²SCAN single point, 2 runs (spin-polarised, light settings): 2.1 min (10 atoms, 270 k-points) and 3.0 min (5 atoms, 576 k-points) on 4 vCPUs (Intel Xeon).", "r²SCAN single point, 2 runs (10 atoms, 288 k-points, spin-polarised, light settings): 45 to 56 s each on 16 vCPUs (Intel Xeon).", "r²SCAN single point with band energies (10 atoms, 540 k-points, bands at 240 k-points, spin-polarised): 40 s on 16 vCPUs (Intel Xeon).", "Together these used 3.9 vCPU-hours."]}}